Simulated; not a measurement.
{"material": "amorphous Si₈Ge₆Se₇₂S₁₄", "family": "selector and phase-change alloys", "design": {"base": "Se", "second": "Ge", "second_percent": 6, "third": "S", "third_percent": 14, "fourth": "Si", "fourth_percent": 8}, "nominal_atomic_percent": {"Ge": 6.0, "S": 14.0, "Se": 72.0, "Si": 8.0}, "method": "One cell of this glass, which learned potentials quenched from the melt and DFT then relaxed. One cell's values scatter about the glass's. The melts were cooled under a load, which was chosen to bring six trial glasses near their measured densities. So fast a quench leaves more disorder than a real glass has, and the composition may really crystallise or unmix. VASP then calculated the cells in r²SCAN+rVV10 at one k-point, without spin. A cell counts as relaxed if no force is over 0.15 eV/Å. A learned potential proposes how the ions follow a strain or a field, and directions in which it slides are pinned. That can leave one cell's modulus a fifth too high. The moduli are Voigt's averages, an upper bound. Neighbours are counted within 0.4 Å of the sum of their covalent radii but not across four-membered rings, and their means are over the atoms. The mean bond length averages each kind of bond's median. The formation energy is from the elements' crystals and molecules, whose runs had their own cutoff and k-meshes, with no correction. The electrons' responses are plain r²SCAN's. The spectrum is of independent electrons on a finer mesh, with the empty bands raised by HSE06's shift. Tauc's line is fitted where α is 100,000 to 400,000 per cm. The index is at 1550 nm, from that spectrum alone. The index leaves out the defects' absorption, below the Tauc gap or under 0.25 eV in r²SCAN. A nearly gapless cell's index can be a fifth from the others'.", "check_against_measurements": {"summary": "Against measurements on chalcogenide films and glasses, this method's mean error, and its root-mean-square error in a change, were: density 3% low and 4% (32 cases, and 1 with no value); Young's modulus 14% low and 20% (32 cases); index 7% high and 11% (18 cases); dielectric constant κ 4% high and 24% (8 cases, and 2 with no value); Tauc gap 22% low and 29% (27 cases). Over amorphous materials of all sorts, they were 1% high and 2% for 50 bond lengths, and 1% high and 13% for 53 coordination numbers. Between like materials the Tauc gap did no better than predicting no change. There were too few cases to judge dielectric constant κ. No formation energy or thermal conductivity was compared.", "properties": {"density": {"bar": "met", "least_change_taken_as_resolved": "10%"}, "Young's modulus": {"bar": "missed, with an error in a change of 20%, against a bar of 13% and 44% for predicting no change", "least_change_taken_as_resolved": "22%"}, "refractive index": {"bar": "missed, with an error in a change of 11%, against a bar of 3.5% and 22% for predicting no change", "least_change_taken_as_resolved": "13%"}, "mean bond length": {"bar": "missed, with an error in a change of 2.7% among films, against a bar of 2% and 22% for predicting no change", "least_change_taken_as_resolved": "4%"}, "mean coordination number": {"bar": "missed, with an error in a change of 13% (15% among films), against a bar of 10% and 69% for predicting no change", "least_change_taken_as_resolved": "17%"}}, "failed": {"Tauc gap, between like materials": "an error in a change of 29%, against a bar of 9% and 24% for predicting no change"}}, "atoms_in_the_cell": {"Ge": 6, "S": 14, "Se": 72, "Si": 8}, "density_g_per_cm3": 3.766, "youngs_modulus_gpa": 9.77, "mean_coordination": 2.28, "mean_bond_length_angstrom": 2.31, "formation_energy_ev_per_atom": -0.108, "bulk_modulus_gpa": 9.06, "shear_modulus_gpa": 3.7, "failures": [], "structure_from_the_learned_potential": {"cubic_cell_side_angstrom": 14.427, "positions_angstrom": {"Ge": [[6.148, 13.404, 4.108], [2.786, 1.749, 12.234], [10.923, 0.052, 0.119], [3.213, 2.265, 7.864], [3.199, 9.145, 3.197], [8.831, 12.303, 5.803]], "S": [[4.627, 6.177, 10.077], [1.272, 9.859, 2.292], [5.113, 9.493, 2.093], [2.628, 7.788, 7.657], [9.322, 10.671, 13.722], [0.274, 5.901, 6.212], [3.477, 4.826, 1.233], [12.559, 11.672, 7.978], [7.176, 12.938, 2.178], [5.721, 8.816, 7.827], [3.938, 13.366, 3.691], [6.644, 11.869, 5.639], [11.451, 7.174, 6.046], [14.107, 9.377, 5.622]], "Se": [[3.11, 0.03, 7.063], [7.798, 14.102, 8.802], [8.979, 7.384, 3.28], [2.507, 1.441, 0.152], [12.498, 1.243, 9.176], [8.402, 3.815, 3.63], [14.283, 0.501, 7.818], [2.767, 6.91, 3.837], [9.969, 10.38, 5.017], [8.969, 9.03, 12.228], [7.248, 4.518, 11.316], [11.619, 3.384, 13.664], [10.658, 3.053, 11.523], [5.909, 6.977, 13.676], [12.658, 4.848, 1.992], [7.264, 4.262, 5.679], [12.859, 1.429, 14.222], [13.293, 4.549, 7.272], [5.291, 2.725, 8.97], [12.383, 8.531, 2.779], [0.177, 13.283, 3.485], [11.521, 4.966, 5.759], [1.618, 5.262, 0.113], [3.512, 9.431, 10.722], [10.799, 12.575, 1.581], [13.403, 2.282, 4.717], [8.215, 6.17, 6.605], [2.25, 7.062, 13.123], [1.489, 11.445, 7.986], [9.587, 5.333, 8.364], [0.76, 2.309, 11.069], [4.869, 6.809, 4.916], [13.618, 5.505, 12.007], [14.253, 13.182, 1.091], [1.195, 6.324, 11.121], [11.87, 7.087, 12.011], [5.183, 4.932, 8.233], [9.327, 12.546, 8.13], [5.737, 10.199, 11.243], [1.584, 3.47, 9.203], [14.359, 13.109, 10.944], [1.582, 10.261, 0.156], [9.318, 1.342, 1.296], [0.094, 10.818, 11.385], [3.607, 10.313, 5.218], [5.23, 11.729, 12.913], [4.706, 8.886, 0.012], [2.679, 2.307, 4.17], [5.537, 13.873, 11.949], [5.898, 2.321, 1.325], [8.47, 2.5, 11.964], [3.328, 3.739, 5.963], [8.884, 1.847, 8.227], [14.332, 3.479, 2.943], [7.003, 4.429, 1.889], [13.561, 8.315, 8.778], [12.742, 0.172, 3.917], [10.43, 8.146, 1.565], [13.834, 6.892, 1.875], [8.748, 6.048, 10.452], [8.194, 7.435, 13.793], [4.387, 3.476, 12.376], [10.881, 1.315, 7.351], [12.659, 8.712, 13.561], [9.422, 14.345, 4.681], [1.873, 12.606, 0.203], [8.012, 9.329, 4.058], [3.487, 14.325, 10.932], [8.491, 12.523, 12.893], [10.361, 13.828, 12.317], [12.362, 10.694, 12.433], [6.166, 1.115, 5.112]], "Si": [[14.225, 12.813, 8.675], [13.467, 7.593, 6.614], [4.107, 3.096, 0.187], [9.098, 13.832, 2.473], [3.944, 0.628, 4.992], [14.06, 10.183, 7.605], [4.181, 8.0, 9.09], [4.203, 8.442, 6.359]]}}, "structure_relaxed_by_dft": {"cubic_cell_side_angstrom": 14.416, "positions_angstrom": {"Ge": [[6.131, 13.365, 4.063], [2.72, 1.758, 12.244], [10.943, 0.005, 0.102], [3.218, 2.322, 7.845], [3.185, 9.167, 3.222], [8.782, 12.235, 5.843]], "S": [[4.618, 6.242, 10.142], [1.293, 9.884, 2.234], [5.088, 9.569, 2.115], [2.607, 7.769, 7.655], [9.261, 10.666, 13.674], [0.257, 5.81, 6.273], [3.569, 4.89, 1.24], [12.505, 11.619, 7.935], [7.197, 12.887, 2.152], [5.688, 8.831, 7.866], [3.914, 13.398, 3.656], [6.597, 11.823, 5.619], [11.406, 7.091, 6.104], [14.124, 9.276, 5.62]], "Se": [[3.106, 0.096, 7.029], [7.724, 14.127, 8.786], [8.995, 7.349, 3.277], [2.527, 1.47, 0.193], [12.483, 1.243, 9.182], [8.437, 3.74, 3.586], [14.223, 0.491, 7.776], [2.779, 6.926, 3.848], [9.951, 10.286, 5.151], [8.903, 8.991, 12.2], [7.291, 4.463, 11.409], [11.609, 3.294, 13.649], [10.677, 2.974, 11.485], [5.963, 6.933, 13.828], [12.704, 4.991, 1.96], [7.198, 4.216, 5.557], [12.894, 1.369, 14.181], [13.215, 4.446, 7.255], [5.27, 2.761, 9.024], [12.27, 8.679, 2.905], [0.127, 13.242, 3.32], [11.522, 4.908, 5.681], [1.675, 5.425, 0.228], [3.449, 9.482, 10.729], [10.787, 12.486, 1.534], [13.446, 2.271, 4.662], [8.146, 6.118, 6.534], [2.263, 7.115, 13.082], [1.441, 11.442, 7.957], [9.497, 5.19, 8.275], [0.719, 2.269, 11.012], [4.89, 6.874, 4.925], [13.62, 5.505, 12.061], [14.287, 13.145, 0.928], [1.203, 6.301, 11.128], [11.881, 7.086, 12.039], [5.324, 4.994, 8.355], [9.252, 12.549, 8.175], [5.684, 10.172, 11.314], [1.582, 3.495, 9.198], [14.306, 13.089, 10.916], [1.667, 10.266, 0.098], [9.394, 1.316, 1.333], [0.101, 10.804, 11.383], [3.542, 10.353, 5.257], [5.209, 11.737, 12.958], [4.683, 8.819, 0.077], [2.78, 2.423, 4.16], [5.511, 13.841, 11.908], [6.012, 2.36, 1.159], [8.496, 2.377, 11.86], [3.486, 3.807, 5.966], [8.839, 1.852, 8.133], [14.332, 3.585, 2.928], [7.103, 4.43, 1.816], [13.497, 8.296, 8.788], [12.74, 0.216, 3.748], [10.366, 8.316, 1.595], [13.808, 7.076, 2.039], [8.788, 5.907, 10.395], [8.249, 7.429, 13.812], [4.28, 3.523, 12.339], [10.855, 1.272, 7.338], [12.617, 8.73, 13.62], [9.437, 14.242, 4.689], [1.988, 12.612, 0.143], [7.99, 9.223, 4.21], [3.424, 14.3, 10.965], [8.472, 12.537, 12.825], [10.367, 13.801, 12.273], [12.367, 10.694, 12.459], [6.223, 1.073, 5.09]], "Si": [[14.147, 12.793, 8.639], [13.435, 7.516, 6.642], [4.112, 3.136, 0.176], [9.124, 13.767, 2.477], [3.975, 0.678, 4.961], [14.021, 10.143, 7.574], [4.129, 8.028, 9.104], [4.179, 8.479, 6.386]]}}, "run_times": ["melt and quench on a learned NEP in LAMMPS, and an anneal on PET-MAD-S 1.6, 6 runs (100 atoms): 638 to 738 s each on 4 vCPUs (Intel Xeon).", "r²SCAN+rVV10 relaxation in VASP, 6 runs (100 atoms): 639 to 1,263 s each on 16 vCPUs (AMD EPYC, Intel Xeon).", "r²SCAN response to a field in VASP, 4 runs (100 atoms): 1,166 to 2,573 s each on 16 vCPUs (AMD EPYC).", "r²SCAN+rVV10 force constants in VASP, 4 runs (100 atoms): 471 to 619 s each on 16 vCPUs (AMD EPYC).", "r²SCAN+rVV10 elastic constants in VASP, 5 runs (100 atoms): 686 to 1,651 s each on 16 vCPUs (AMD EPYC, Intel Xeon).", "HSE06 levels in VASP, 4 runs (100 atoms): 117 to 239 s each on 16 vCPUs (AMD EPYC).", "r²SCAN optical spectrum in VASP, 4 runs (100 atoms): 462 to 776 s each on 16 vCPUs (AMD EPYC, Intel Xeon).", "r²SCAN+rVV10 elastic constants in VASP, with no result: 707 s on 16 vCPUs (AMD EPYC)."]}